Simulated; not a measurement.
{"formula": "CeIrAl", "space_group": "Pnma", "property": "magnetic moments under pressure", "method": {"name": "r²SCAN, from cells of slightly less and more volume with the shape and atoms relaxed, at 0 K", "program": "dft", "known_error": "In our tests of r²SCAN on three strongly magnetic metals, the net moment's fall with pressure was within 12% of the measured one in two of them, but three times too small in YFe₂, and in 29 crystals whose d ln m/d ln V was 1 or more, another meta-GGA found no magnetic order in half, and typically differed by a factor of two in the rest."}, "notes": ["The values leave out spin–orbit coupling.", "The remaining notes are on the crystal's structure and ground state.", "r²SCAN leaves the 4f electron of trivalent Ce at the Fermi level, which can make an insulator a metal. A partly filled 4f shell has several states in r²SCAN, and a calculation can end in one that is up to 0.1 eV per atom above the lowest."], "caution": "The crystal's structure or ground state is in some doubt; see the notes after the results.", "values": {"log_moment_slope_with_log_volume": 5.92, "hydrostatic_bulk_modulus_GPa": 118}, "structure": {"cell": {"a": 6.883, "b": 4.33, "c": 7.929}, "sites": [["Ce", "4c", 0.0379, 0.25, 0.1805], ["Ir", "4c", 0.2624, 0.25, 0.8818], ["Al", "4c", 0.1329, 0.25, 0.5607]], "relaxed_in": "r²SCAN", "starting_structure": "a calculated one from the Materials Project"}, "ground_state": {"method": "r²SCAN", "program": "dft", "energy_above_hull_meV_per_atom": 0, "magnetic_order": "antiferromagnetic", "kind_of_order_is_decided_in_this_method": false}, "notes_on_the_results": {"notes": ["With 2% less and more volume (steps of 0.02 in ln V), and the shape and atoms relaxed, in the same magnetic order, the pressure changes by +2.47 and −2.25 GPa, which is a bulk modulus of 118 GPa. Each 1% of volume changes a by 0.39%, b by 0.31% and c by 0.30%.", "The integral of the spin density's size, which is 0.12 μB per atom, changes by −12.07% when squeezed and by +11.60% when stretched, so d ln m/d ln V is 5.92.", "The remaining notes are on the crystal's structure and ground state.", "The magnetic order is undecided, since the lowest states are too close to rank with confidence. DFT often gives a metal weak moments that the real one lacks, so this one's may not be real.", "In its magnetic order, a distortion shifts atoms by up to 0.03 Å, which is averaged out in the structure that is given."]}, "run_times": {"this_property": ["r²SCAN relaxation in a fixed cell, 7 runs (24 atoms, 192 k-points, spin-polarised): from 5.6 min (4 steps) to 13 min (5 steps) on 16 vCPUs (AMD EPYC), summing to 60 min."]}}